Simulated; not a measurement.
{"molecule": "Ga(GeH3)Cl2", "what": "The cross section and rate for the ionisation of dichloro(germyl)gallium by electrons, with its polarisability, in the gas", "formula": "H3Cl2GaGe", "ligands": {"GeH3": "germyl"}, "about": "Each species is calculated as one molecule in vacuum, in its lowest form found. Molecules are chosen to fill series, and some have never been made.", "series": ["The ions of M(GeH3)Cl2, in the gas", "The ions of GaCl2X, in the gas"], "method": {"structure": "The lowest form found of the neutral, a singlet, from starts that the learned potential OrbMol-v2 proposed. It was relaxed in ωB97X-D3(BJ), in PySCF.", "cross_section": "The binary-encounter-Bethe (BEB) model of Kim and Rudd (Phys. Rev. A 50, 3954), a formula with no fitted constant, on the binding and kinetic energies of Hartree–Fock orbitals from PySCF 2.15.1. Those are in def2-TZVP. The level with the largest share (95%) of the orbital that ωB97X-D3(BJ)'s ion lacks is moved to ωB97M-V's vertical ionisation energy, as is any that lies above that, and the others keep Hartree–Fock's energies, which are often too deep. The rates depend strongly on those levels, so they're rougher than the peak. It's the total over all the ions that a collision gives, but leaves out excitation followed by autoionisation. Orbitals of like energies are listed together. Atoms beyond Ne have that basis uncontracted, and SBKJC core potentials, after Huo and Kim (Chem. Phys. Lett. 319, 576). Ionisation from those cores is left out.", "on_G₀W₀'s_levels": "The same sum, on ωB97X-D3(BJ)'s orbitals in that basis, with their binding energies from PySCF's G₀W₀ (density-fitted, by analytic continuation), and with no level moved. Each estimates a band of the photoelectron spectrum, without spin–orbit coupling, though beyond about 20 eV a real band often breaks up into satellites. Levels that DFT puts deeper than 40 eV only keep DFT's energies, and are marked so. A level's make-up is Löwdin's, in the free atoms' orbitals.", "dipole_and_polarisability": "ωB97M-V without its VV10 term, in PySCF, with all electrons in x2c-TZVPPall and diffuse functions. The polarisability is the electronic part alone, from the dipole in small static fields."}, "checks_against_measurements": ["On 13 measured peak cross sections of main-group molecules (etchants, CO2 and halides of Si, Ga, Ge and Sn), BEB on Hartree–Fock's levels is off by a mean of 1.54 Å² (20.6%), and it misses the limits that were set beforehand (20% in values, 50% in their differences, and 85% of those with the right sign). Its mean signed error is -9.8%, and its largest is 3.71 Å². Its differences between related molecules are 38% off, and 10 of the 11 that are clearly not zero have the right sign. On those 13, BEB on G₀W₀'s levels is off by 22.7%, and misses the limits too. On 7 more (alcohols, oxides of nitrogen and C2H2), which are too few to judge, the two are off by 12.5% and 20.6%, or 16.1% and 19.5% with a rough value for SiMe4.", "The rates, and the cross sections away from the peak, aren't checked.", "On 240 measured photoelectron bands up to 20 eV, of 50 small closed-shell molecules with no metal (matched in order), G₀W₀ is off by a mean of 0.24 eV (1.6%) and at most 1.0 eV, which passes the limit of 3% that was set beforehand. On 58 measured first bands of closed shells, many with heavy atoms, G₀W₀ is off by a mean of 0.15 eV (1.3%) and at most 0.5 eV, which passes the limit of 3% that was set beforehand. Radicals' aren't checked.", "On 16 measured polarisabilities (of hydrides, halides, three metallocenes and OsO4), ωB97M-V is off by a mean of 0.31 Å³ (3.6%), which passes the limit of 6% that was set beforehand, as do its trends. It had no case like this one, so this counts as unchecked."], "vertical_ionisation_energy_eV": {"ωB97M-V": 10.43, "PBE0-D3(BJ)": 10.22, "r²SCAN-D4": 10.08, "B2GP-PLYP-D3(BJ)": 10.39, "CCSD(T)": 10.53}, "Hartree–Fock_orbitals_[binding_eV,kinetic_eV,electrons]": [[10.9, 23.1, 2, "moved to the ionisation energy"], [12.4, 24.9, 4], [13.0, 21.7, 2], [13.3, 17.8, 2], [13.3, 21.3, 2], [13.5, 14.0, 2], [13.9, 22.8, 2], [16.3, 21.7, 2], [20.9, 9.9, 2], [28.9, 32.8, 2], [29.4, 26.2, 2], [33.7, 345.7, 10], [124.8, 166.7, 6], [180.8, 88.6, 2]], "BEB_cross_section_Å²": {"12 eV": 0.227, "15 eV": 1.79, "20 eV": 5.18, "30 eV": 9.51, "50 eV": 12.7, "70 eV": 13.1, "100 eV": 12.5, "200 eV": 9.73, "500 eV": 5.72, "1000 eV": 3.51}, "its_peak": {"eV": 68, "Å²": 13.1}, "BEB_rate_coefficient_for_Maxwellian_electrons_m³_per_s": {"kT = 2 eV": {"value": 2.4e-16, "with_the_methods'_highest_and_lowest_ionisation_energies": [2.4e-16, 2.7e-16]}, "kT = 3 eV": {"value": 2.4e-15, "with_the_methods'_highest_and_lowest_ionisation_energies": [2.4e-15, 2.5e-15]}, "kT = 5 eV": {"value": 1.7e-14, "with_the_methods'_highest_and_lowest_ionisation_energies": [1.7e-14, 1.8e-14]}, "kT = 10 eV": {"value": 9.4e-14, "with_the_methods'_highest_and_lowest_ionisation_energies": [9.3e-14, 9.6e-14]}}, "on_G₀W₀'s_levels": {"G₀W₀_levels_[binding_eV,kinetic_eV,electrons,make-up]": [[10.6, 25.8, 2, "46% Cl 3p, 31% Ge 4p"], [11.6, 25.8, 4, "99% Cl 3p"], [12.2, 22.3, 2, "83% Cl 3p"], [12.5, 21.3, 2, "73% Cl 3p"], [12.7, 20.9, 2, "38% H 1s, 32% Cl 3p"], [13.0, 14.0, 2, "52% H 1s, 38% Ge 4p"], [13.2, 21.5, 2, "55% Cl 3p"], [15.4, 22.4, 2, "51% Cl 3p, 27% Ga 4s"], [19.1, 11.0, 2, "51% Ge 4s, 33% H 1s"], [24.4, 94.6, 2, "68% Cl 3s, 21% Ga 3d"], [25.0, 92.6, 2, "65% Cl 3s, 21% Ga 3d"], [27.5, 275.1, 4, "78% Ga 3d"], [27.5, 352.1, 6, "99% Ga 3d"], [106.7, 165.6, 6, "100% Ga 3p", "DFT's"], [157.6, 87.9, 2, "99% Ga 3s", "DFT's"]], "BEB_cross_section_Å²": {"12 eV": 0.257, "15 eV": 2.34, "20 eV": 6.02, "30 eV": 10.6, "50 eV": 13.9, "70 eV": 14.2, "100 eV": 13.5, "200 eV": 10.5, "500 eV": 6.23, "1000 eV": 3.83}, "its_peak": {"eV": 66, "Å²": 14.3}, "BEB_rate_coefficient_for_Maxwellian_electrons_m³_per_s": {"kT = 2 eV": 3.1e-16, "kT = 3 eV": 2.9e-15, "kT = 5 eV": 2e-14, "kT = 10 eV": 1.1e-13}, "agreement": "Its first level, at 10.59 eV, is 1% above ωB97M-V's vertical ionisation energy. Its peak is 8% above that on Hartree–Fock's levels, and its rate at kT = 3 eV is 22% above theirs."}, "in_ωB97M-V": {"dipole_moment_D": 2.78, "mean_polarisability_Å³": 13.8}, "atoms_in_ωB97X-D3(BJ)_Å": "Ga 0.000 0.000 0.000; Ge -1.531 0.661 1.733; H -0.722 0.998 2.989; H -2.323 1.891 1.287; H -2.484 -0.497 2.040; Cl 0.588 1.266 -1.616; Cl 0.923 -1.925 -0.058", "run_times": ["ωB97X-D3(BJ) relaxations of a neutral species, with its vibrations, and its single points in four functionals and with spin–orbit coupling, and its ions at that structure, its Hartree–Fock orbitals and its dipole in small fields, in PySCF (7 atoms): 497 s on 4 vCPUs (AMD EPYC).", "ωB97X-D3(BJ) single points of a neutral and its cation, with the neutral's Hartree–Fock orbitals and G0W0 levels, in PySCF (7 atoms): 106 s on 4 vCPUs (AMD EPYC)."]}